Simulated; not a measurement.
{"formula": "Zn2GeSiN4", "space_group": "I-4", "property": "infrared spectrum", "method": {"name": "r²SCAN, from the harmonic vibrations at Γ and the Born charges", "program": "dft", "known_error": "In our tests of r²SCAN on 200 measured infrared and Raman lines of 41 crystals, half of the frequencies were within 1.6% and nine in ten within 7%, soft ones worst, but no intensity was compared with a measurement."}, "notes": ["By symmetry, the optical modes are 3A, seen in Raman spectra alone; and 6B + 6E, seen in both Raman and infrared spectra.", "The lines are at their harmonic, transverse frequencies. Stability away from Γ wasn't calculated. Only some are described one by one, mostly the strongest. Intensities are areas, averaged over directions and for a mole of the formula as it's written. A relative one has the largest as 100, and is null where symmetry forbids the line. Brackets give the direction of the field that is absorbed. Only the main shares of the kinetic energy are given. A line with no motion named may still stretch bonds.", "The remaining notes are on the crystal's structure and ground state.", "The gap in r²SCAN is typically 20 to 30% too narrow, by our tests."], "structure": {"cell": {"a": 4.496, "c": 8.515}, "sites": [["Zn", "2a", 0, 0, 0], ["Zn", "2c", 0, 0.5, 0.25], ["Ge", "2b", 0, 0, 0.5], ["Si", "2d", 0, 0.5, 0.75], ["N", "8g", 0.2059, 0.2607, 0.6299]], "relaxed_in": "r²SCAN", "starting_structure": "a calculated one from the Open Quantum Materials Database"}, "values": {"infrared_active_lines": 12, "strongest_line_cm-1": 647, "its_intensity_km_per_mol": 2327, "total_intensity_km_per_mol": 7556, "highest_polar_longitudinal_frequency_cm-1": 936, "lines": [{"frequency_cm-1": 178, "symmetry": "E (⊥ c)", "relative_intensity": 0, "raman_active": true, "kinetic_energy": "Zn 90%"}, {"frequency_cm-1": 250, "symmetry": "E (⊥ c)", "relative_intensity": 4, "raman_active": true, "kinetic_energy": "Zn 49%, Ge 40%"}, {"frequency_cm-1": 387, "symmetry": "E (⊥ c)", "relative_intensity": 26, "raman_active": true, "kinetic_energy": "Si 37%, N 30%, Ge 22%"}, {"frequency_cm-1": 442, "symmetry": "B (∥ c)", "relative_intensity": 25, "raman_active": true, "kinetic_energy": "N 40%, Ge 33%, Si 20%"}, {"frequency_cm-1": 495, "symmetry": "E (⊥ c)", "relative_intensity": 14, "raman_active": true, "kinetic_energy": "N 89%"}, {"frequency_cm-1": 560, "symmetry": "B (∥ c)", "relative_intensity": 33, "raman_active": true, "kinetic_energy": "N 61%, Si 37%"}, {"frequency_cm-1": 647, "symmetry": "E (⊥ c)", "relative_intensity": 100, "raman_active": true, "kinetic_energy": "N 71%, Si 21%", "motion": "stretches Ge–N"}, {"frequency_cm-1": 819, "symmetry": "E (⊥ c)", "relative_intensity": 71, "raman_active": true, "kinetic_energy": "N 78%, Si 21%", "motion": "stretches Si–N"}, {"frequency_cm-1": 833, "symmetry": "B (∥ c)", "relative_intensity": 51, "raman_active": true, "kinetic_energy": "N 78%, Si 21%", "motion": "stretches Si–N"}, {"frequency_cm-1": 835, "symmetry": "A", "relative_intensity": null, "raman_active": true, "kinetic_energy": "N 100%", "motion": "stretches Si–N and Ge–N"}], "all_absorbing_lines_cm-1": [178, 181, 203, 250, 387, 442, 495, 560, 647, 689, 819, 833], "their_relative_intensities": [0, 0, 1, 4, 26, 25, 14, 33, 100, 0, 71, 51]}, "ground_state": {"method": "r²SCAN", "program": "dft", "energy_above_hull_meV_per_atom": 9, "magnetic_order": "none"}, "notes_on_the_results": {"notes": ["The Born charges, as means over directions and each element's atoms, are 1.96 for Zn, 3.24 for Ge, 3.18 for Si and −2.59 for N."]}, "run_times": {"this_property": ["r²SCAN DFPT Γ-point phonons, permittivity and Born charges with their ground state (8 atoms, 5×5×5 k-mesh, 6×6×6 k-mesh for the field's response in a reduced basis): 2.2 min on 16 vCPUs (AMD EPYC)."]}}